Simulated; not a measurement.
{"formula": "Ag3TiTe4", "space_group": "P-43m", "property": "plasma frequency and Fermi velocity", "method": {"name": "r²SCAN+rVV10", "program": "The DFT code and BoltzTraP2 26.3.1", "known_error": "In our tests on 28 metals, its plasma frequencies missed the measured ones by 13% in the median and were mostly too high, most of all in the magnets Fe and FeSn, at 1.7 and 2.6 times the measured."}, "notes": ["BoltzTraP2 interpolated the bands from 44 irreducible k-points. The sums over the Fermi surface are at 300 K, without spin–orbit coupling. The plasma frequency is Drude's, unscreened. All electrons are taken to have one mean free path λ, which isn't calculated. Correlations that make electrons heavier are left out."], "structure": {"cell": {"a": 6.348}, "sites": [["Ag", "3c", 0, 0.5, 0.5], ["Ti", "1b", 0.5, 0.5, 0.5], ["Te", "4e", 0.2557, 0.2557, 0.2557]], "relaxed_in": "r²SCAN+rVV10", "starting_structure": "a calculated one, made by putting other elements into a structure from the Materials Project or the Crystallography Open Database and relaxing it with the learned potential PET-OMat"}, "values": {"plasma_frequency_eV": 1.97, "rms_fermi_velocity_1e5_m_per_s": 1.99, "resistivity_times_mean_free_path_1e-16_ohm_m2": 29.4}, "ground_state": {"method": "r²SCAN+rVV10", "program": "dft", "energy_above_hull_meV_per_atom": 82, "magnetic_order": "none"}, "notes_on_the_results": {"notes": ["On their own k-mesh, these sums have 1.19 states per eV and atom at the Fermi level."]}, "run_times": {"this_property": ["r²SCAN+rVV10 single point with band energies, 2 runs (8 atoms, 256 k-points): 20 s (bands at 28 k-points) and 21 s (bands at 44 k-points) on 4 vCPUs (AMD EPYC).", "r²SCAN+rVV10 single point with band energies (8 atoms, 256 k-points, bands at 320 k-points): 28 s on 16 vCPUs (AMD EPYC).", "BoltzTraP2, band interpolation and Boltzmann transport, 2 runs (8 atoms, 3 bands): 2 s (28 irreducible k-points) and 2 s (44 irreducible k-points) on 4 vCPUs (Intel Xeon).", "Together these used 10 vCPU-minutes."]}}